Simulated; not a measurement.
{"material": "amorphous SiO₂/largely crystalline HfO₂ with an oxide layer of 75% Lu and 25% Sc", "family": "dipole layers between amorphous silica and largely crystalline hafnia", "design": {"dopant": "Sc", "codopant": "Lu", "share": 75}, "added_cations_1e14_per_cm2": {"Lu": 5.44, "Sc": 1.81}, "method": "Learned potentials made this structure. NEP89 quenched the two films, and PET-MAD relaxed them, and then, with every mass set to 25 u, melted the middle of the stack at 5000 K, held it at 3200 K for 4.5 ps, cooled it to 1400 K in 9 ps and then to 100 K, and relaxed it. r²SCAN at 500 eV (PAW, Γ point, dipole correction) then relaxed it for up to 12 steps, towards 0.12 eV/Å. Atoms tagged 0 stayed where the potentials put them, and those tagged 2 moved as one body. The undoped stacks' and crystalline oxides' values were calculated beforehand in the DFT code, with the same PAW files. A threshold shift is the vacuum step of a blank, which is the same stack with a layer of HfO₂, less this stack's.", "check_against_measurements": "This method missed its check: for six elements, differences between mean shifts were 0.32 V off, where 0.25 was allowed and predicting no change gives 0.44. That supports a large change's direction, and not its size. The other quantities are unchecked. No measured shift was compared for Lu. Measured with Sc alone, in other stacks: −0.05 V for a whole film of its oxide, with fixed charge taken out (Adachi et al., ECS Transactions 11(4), 157, 2007).", "limits": "There is no silicon channel, gate metal or fixed charge, and the layer was put at the interface by hand. The potentials have no explicit long-range electrostatics. PET-MAD's energies favour large dipoles more than r²SCAN's do, so it probably exaggerates differences between layers. The slab's free faces can set its gap. The melt's height is fixed by an assumed volume for each oxide, which the added thickness mostly repeats.", "note": "This is one small glass. Its step scatters from glass to glass by 0.6 to 1.2 V, depending on the layer, so only the mean of many is a prediction. A state's shares are as the DFT code divides it among the atoms, and another division would give other shares.", "zero_of_the_shifts": "The blank only adds HfO₂ to HfO₂, which should shift nothing, yet its vacuum step lies 0.26 ± 0.05 V from that of the stack with no layer, for an unknown cause. So the zero of these shifts is unsure by about that much, and those from the blank were mostly more negative than the measured ones. This layer's mean shift is negative from the blank and positive from the stack with no layer, so the calculation doesn't show which way it moves a threshold.", "threshold_shift_of_all_cells_V": {"mean": -0.256, "standard_error": 0.078, "cells": 124, "mean_from_the_stack_with_no_layer": 0.012}, "r2SCAN": {"vacuum_step_hafnia_less_silica_eV": -0.339, "slab_gap_eV": 3.915, "highest_filled_state_shares": {"O": 0.93, "Si": 0.0, "Hf": 0.05, "Sc": 0.01, "Lu": 0.0}, "lowest_empty_state_shares": {"O": 0.39, "Si": 0.01, "Hf": 0.24, "Sc": 0.29, "Lu": 0.08}, "threshold_shift_V": -0.115, "largest_force_left_eV_per_angstrom": 0.055, "dopants": {"Lu": {"effective_coordination_number": 5.31, "oxygen_bond_angstrom": 2.21, "share_of_its_oxygens_on_Si": 0.4, "share_of_its_oxygens_on_Hf": 0.6}, "Sc": {"effective_coordination_number": 4.74, "oxygen_bond_angstrom": 2.049, "share_of_its_oxygens_on_Si": 0.1, "share_of_its_oxygens_on_Hf": 0.9}}, "Si_O_Si_bridges": 43, "oxygens_on_one_Si": 10, "O_O_bonds": 0}, "structure_from_the_learned_potentials": {"cell_angstrom": [10.5, 10.5, 29.0], "elements": "O O Si Si Si O O O Si O O Si O O Si O Si O Si Si O O O O O Si O Si O O O O Si O Si Si O O Si O O O O Si O O O O O O Si O O Si O O O O O O Si O Si O Si Si O O O Si Si O O O O O O O Hf O O Hf O Hf O Hf Hf O Hf O Hf Hf O O Hf O O O Hf O O O O O O Hf O O Hf O O Hf O O Hf O Hf O Hf O Hf Hf Hf O Hf O Hf O O O Hf O O O O O O O O O Hf O O Hf O O O Sc Lu Lu O O O Lu Lu O O Lu O O O Sc O Lu", "tags": "11100011100110011011101000011110000000100010011110101111001111101011100022111121112122111221121122212221122111211111211112212211121212112211111211111111111111111111", "positions_angstrom": [[3.075, 9.966, 12.704], [9.433, 0.55, 10.718], [9.925, 5.847, 9.875], [5.177, 0.056, 6.813], [10.236, 8.836, 7.199], [8.065, 0.122, 8.512], [1.288, 4.33, 11.961], [1.664, 10.323, 10.448], [6.914, 5.193, 12.819], [1.141, 4.42, 7.593], [4.697, 5.555, 5.632], [0.427, 3.357, 10.997], [6.946, 3.578, 12.31], [2.021, 5.082, 5.228], [1.091, 3.98, 6.026], [0.862, 8.536, 12.271], [4.219, 9.015, 13.417], [6.965, 6.523, 6.776], [8.979, 9.881, 9.678], [4.808, 4.99, 9.441], [0.922, 6.236, 9.321], [5.476, 10.496, 8.376], [8.596, 6.54, 9.235], [4.266, 1.364, 6.414], [8.49, 2.088, 6.783], [3.159, 6.142, 5.758], [2.283, 10.496, 5.442], [4.981, 0.016, 9.911], [9.916, 4.242, 10.082], [1.344, 2.376, 10.114], [5.245, 6.47, 9.974], [9.384, 10.019, 6.403], [2.674, 8.983, 5.956], [4.204, 9.258, 6.534], [2.622, 1.268, 6.426], [8.585, 3.684, 6.44], [8.774, 4.814, 7.62], [2.877, 6.382, 7.345], [2.235, 1.09, 9.617], [6.706, 0.15, 6.207], [2.934, 7.616, 5.074], [1.292, 8.655, 6.788], [8.545, 0.602, 13.287], [8.154, 0.487, 6.934], [1.854, 2.555, 5.848], [8.353, 8.734, 10.701], [3.194, 4.788, 9.298], [6.075, 0.393, 11.007], [5.078, 3.827, 10.541], [9.471, 7.399, 7.006], [5.25, 3.668, 12.139], [7.084, 4.106, 5.849], [5.133, 8.175, 12.344], [9.719, 0.989, 12.259], [5.254, 5.156, 12.868], [3.102, 6.962, 11.252], [10.009, 3.853, 5.593], [5.543, 4.683, 7.996], [0.686, 0.545, 12.786], [9.87, 6.58, 11.343], [8.547, 7.542, 11.817], [1.975, 2.898, 15.012], [1.595, 9.901, 12.028], [2.164, 1.002, 7.986], [4.493, 7.626, 10.907], [2.068, 5.464, 8.409], [9.988, 2.637, 12.168], [3.795, 1.156, 10.003], [5.102, 10.209, 14.138], [8.352, 6.4, 7.638], [6.032, 5.204, 6.522], [10.206, 9.215, 8.78], [9.443, 3.333, 22.281], [1.937, 10.194, 21.662], [9.807, 1.579, 20.186], [7.612, 9.485, 20.017], [7.026, 1.969, 14.962], [9.954, 3.366, 18.282], [3.38, 8.594, 22.111], [0.984, 5.768, 14.266], [4.793, 3.091, 19.391], [2.225, 6.959, 15.608], [10.022, 8.678, 23.926], [6.041, 3.555, 21.004], [1.968, 1.599, 23.587], [3.149, 1.558, 21.924], [3.755, 4.325, 17.942], [5.037, 5.584, 21.125], [5.521, 1.645, 18.09], [4.197, 3.376, 22.077], [8.754, 1.415, 22.076], [0.721, 0.07, 20.096], [0.244, 6.285, 18.125], [6.878, 4.75, 22.822], [6.082, 10.484, 21.043], [7.188, 0.383, 17.474], [9.834, 7.028, 22.04], [7.28, 7.741, 23.852], [6.005, 6.614, 22.901], [4.487, 2.815, 16.728], [9.948, 10.169, 21.786], [1.572, 3.55, 21.788], [2.049, 8.646, 23.741], [6.788, 2.086, 22.122], [2.53, 8.18, 17.235], [0.694, 6.92, 23.501], [1.791, 6.809, 21.802], [1.988, 1.749, 20.295], [6.083, 6.645, 19.705], [2.44, 5.078, 19.768], [1.96, 5.025, 23.81], [0.814, 2.234, 16.572], [7.589, 4.66, 20.122], [8.388, 8.774, 16.321], [3.686, 9.405, 18.376], [5.256, 5.557, 18.354], [8.787, 5.237, 22.042], [1.972, 3.093, 17.985], [1.014, 3.504, 19.747], [0.21, 8.724, 19.336], [9.034, 5.284, 18.515], [3.091, 5.17, 22.102], [0.58, 3.382, 23.482], [2.988, 8.202, 20.084], [8.45, 8.537, 22.447], [9.964, 1.417, 23.769], [7.389, 8.927, 18.143], [10.252, 5.177, 20.34], [0.468, 7.965, 15.596], [7.447, 10.331, 22.445], [1.183, 6.935, 19.724], [9.984, 5.208, 23.822], [1.946, 10.451, 18.527], [5.464, 8.385, 21.664], [7.487, 6.908, 21.424], [9.816, 0.79, 17.11], [4.01, 6.761, 23.162], [4.375, 0.018, 22.349], [4.663, 0.321, 19.587], [8.696, 5.36, 16.538], [7.91, 3.663, 15.647], [6.92, 1.66, 19.772], [9.783, 2.98, 15.277], [0.756, 10.267, 23.375], [7.407, 6.343, 11.805], [4.434, 0.206, 16.995], [4.39, 8.996, 10.054], [8.52, 1.826, 18.54], [8.306, 0.33, 15.545], [3.676, 1.346, 15.269], [3.43, 7.935, 14.36], [7.318, 3.071, 17.466], [1.74, 0.559, 15.979], [1.415, 6.572, 12.239], [6.359, 1.073, 12.932], [8.72, 7.962, 13.335], [4.638, 2.445, 12.964], [0.701, 9.426, 17.075], [7.852, 6.984, 18.657], [7.678, 5.233, 14.241], [5.532, 8.313, 18.517], [0.718, 3.813, 13.891], [2.965, 5.431, 16.527], [9.123, 7.064, 15.192]]}, "structure_after_r2SCAN": {"cell_angstrom": [10.5, 10.5, 29.0], "elements": "O O Si Si Si O O O Si O O Si O O Si O Si O Si Si O O O O O Si O Si O O O O Si O Si Si O O Si O O O O Si O O O O O O Si O O Si O O O O O O Si O Si O Si Si O O O Si Si O O O O O O O Hf O O Hf O Hf O Hf Hf O Hf O Hf Hf O O Hf O O O Hf O O O O O O Hf O O Hf O O Hf O O Hf O Hf O Hf O Hf Hf Hf O Hf O Hf O O O Hf O O O O O O O O O Hf O O Hf O O O Sc Lu Lu O O O Lu Lu O O Lu O O O Sc O Lu", "tags": "11100011100110011011101000011110000000100010011110101111001111101011100022111121112122111221121122212221122111211111211112212211121212112211111211111111111111111111", "positions_angstrom": [[3.279, 9.911, 12.647], [9.593, 0.599, 10.63], [9.943, 5.887, 9.871], [5.177, 0.056, 6.813], [10.236, 8.836, 7.199], [8.065, 0.122, 8.512], [1.409, 4.422, 11.858], [1.826, 10.337, 10.396], [6.986, 5.317, 12.793], [1.141, 4.42, 7.593], [4.697, 5.555, 5.632], [0.534, 3.423, 10.935], [7.058, 3.722, 12.202], [2.021, 5.082, 5.228], [1.091, 3.98, 6.026], [0.957, 8.609, 12.157], [4.566, 9.168, 13.354], [6.965, 6.523, 6.776], [9.018, 9.919, 9.668], [4.831, 5.048, 9.433], [0.951, 6.273, 9.321], [5.476, 10.496, 8.376], [8.606, 6.554, 9.23], [4.266, 1.364, 6.414], [8.49, 2.088, 6.783], [3.159, 6.142, 5.758], [2.283, 10.496, 5.442], [5.061, 0.096, 9.923], [9.968, 4.281, 10.06], [1.438, 2.429, 10.064], [5.318, 6.531, 9.915], [9.384, 10.019, 6.403], [2.674, 8.983, 5.956], [4.204, 9.258, 6.534], [2.622, 1.268, 6.426], [8.585, 3.684, 6.44], [8.774, 4.814, 7.62], [2.877, 6.382, 7.345], [2.333, 1.138, 9.596], [6.706, 0.15, 6.207], [2.934, 7.616, 5.074], [1.292, 8.655, 6.788], [8.826, 0.601, 13.175], [8.154, 0.487, 6.934], [1.854, 2.555, 5.848], [8.407, 8.803, 10.715], [3.211, 4.849, 9.319], [6.214, 0.515, 10.94], [5.104, 3.89, 10.531], [9.471, 7.399, 7.006], [5.362, 3.767, 12.11], [7.084, 4.106, 5.849], [5.42, 8.272, 12.274], [9.976, 1.027, 12.147], [5.331, 5.245, 12.839], [3.312, 7.041, 11.369], [10.009, 3.853, 5.593], [5.543, 4.683, 7.996], [0.942, 0.621, 12.695], [9.917, 6.623, 11.329], [8.634, 7.62, 11.828], [2.354, 3.207, 14.83], [1.807, 9.918, 11.974], [2.164, 1.002, 7.986], [4.668, 7.705, 10.908], [2.068, 5.464, 8.409], [10.141, 2.676, 12.105], [3.89, 1.255, 9.979], [5.414, 10.44, 13.932], [8.352, 6.4, 7.638], [6.032, 5.204, 6.522], [10.206, 9.215, 8.78], [10.115, 3.696, 21.974], [2.61, 10.557, 21.355], [10.497, 1.989, 19.931], [8.34, 9.727, 19.792], [7.462, 2.175, 14.795], [10.581, 3.694, 17.993], [4.052, 8.957, 21.803], [1.207, 5.973, 14.196], [5.47, 3.369, 19.142], [2.745, 7.143, 15.571], [10.694, 9.041, 23.618], [6.727, 3.903, 20.774], [2.64, 1.962, 23.28], [3.821, 1.921, 21.617], [4.407, 4.596, 17.727], [5.709, 5.947, 20.825], [6.138, 1.914, 17.83], [4.869, 3.739, 21.769], [9.427, 1.778, 21.769], [1.385, 0.427, 19.796], [0.891, 6.652, 17.675], [7.551, 5.113, 22.514], [6.728, 10.741, 20.774], [7.811, 0.675, 17.238], [10.506, 7.391, 21.732], [7.953, 8.104, 23.545], [6.677, 6.977, 22.593], [5.102, 3.094, 16.491], [10.62, 10.532, 21.478], [2.245, 3.913, 21.48], [2.721, 9.009, 23.433], [7.534, 2.527, 21.909], [3.007, 8.206, 17.328], [1.367, 7.283, 23.193], [2.464, 7.172, 21.495], [2.646, 2.085, 20.005], [6.741, 6.967, 19.377], [3.119, 5.4, 19.427], [2.633, 5.388, 23.503], [1.364, 2.494, 16.453], [8.282, 4.96, 19.818], [9.337, 9.18, 16.224], [4.348, 9.698, 18.092], [5.884, 5.886, 18.042], [9.46, 5.6, 21.734], [2.603, 3.355, 17.759], [1.642, 3.846, 19.484], [0.874, 9.029, 19.107], [9.723, 5.621, 18.213], [3.764, 5.533, 21.794], [1.252, 3.745, 23.174], [3.737, 8.542, 19.822], [9.123, 8.9, 22.14], [10.636, 1.78, 23.462], [8.135, 9.251, 17.923], [10.937, 5.556, 19.971], [1.179, 8.366, 15.246], [8.12, 10.694, 22.138], [1.991, 7.321, 19.254], [10.656, 5.571, 23.514], [2.615, 10.706, 18.242], [6.137, 8.748, 21.356], [8.148, 7.253, 21.107], [10.469, 1.059, 17.156], [4.682, 7.124, 22.855], [5.048, 0.381, 22.041], [5.289, 0.581, 19.306], [9.349, 5.525, 16.218], [8.284, 3.893, 15.494], [7.565, 1.88, 19.576], [10.12, 2.957, 15.154], [1.428, 10.63, 23.068], [7.463, 6.472, 11.786], [5.036, 0.487, 16.713], [4.47, 9.08, 10.088], [9.143, 2.168, 18.37], [8.997, 0.755, 15.386], [4.168, 1.664, 15.062], [4.038, 8.155, 14.501], [7.834, 3.33, 17.318], [2.25, 0.833, 15.769], [1.519, 6.653, 12.119], [6.712, 1.25, 12.825], [8.914, 8.026, 13.329], [4.848, 2.528, 12.976], [1.211, 9.684, 16.86], [8.5, 7.267, 18.3], [7.751, 5.344, 14.186], [6.242, 8.661, 18.222], [0.961, 3.99, 13.825], [3.557, 5.537, 16.239], [9.855, 7.339, 15.066]]}, "run_times": ["melt and quench of 2 cells with the learned potential PET-MAD, 64 runs (164 atoms): 2,024 to 5,140 s each on 4 vCPUs (AMD EPYC, Intel Xeon).", "r²SCAN relaxation, 128 runs (164 atoms): 130 to 1,020 s each on 16 vCPUs (AMD EPYC, Intel Xeon).", "HSE06 single point, 4 runs (164 atoms): 425 to 596 s each on 16 vCPUs (AMD EPYC)."]}